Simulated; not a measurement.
{"material": "amorphous Sb₁₈Se₅₁Te₃₁", "family": "infrared chalcogenide glasses", "design": {"base": "Se", "second": "Te", "second_percent": 31, "third": "Sb", "third_percent": 18, "fourth": null, "fourth_percent": 0}, "nominal_atomic_percent": {"Sb": 18.0, "Se": 51.0, "Te": 31.0}, "method": "One cell of this glass. A learned potential (a NEP) made a melt of about 100 atoms at 1400 K. The DFT code then cooled it on r²SCAN+rVV10's own forces, from 1200 to 300 K at 14 K/ps under 0.3 GPa, at Γ, with large-core PAW datasets, a cutoff of 300 eV, a smearing of 0.15 eV, steps of 10 fs and a loose convergence of the electrons. It then relaxed the atoms and the volume at 0 K, with its usual datasets. One cell's values scatter about the glass's. The load was chosen to bring six trial glasses near their measured densities when a learned potential cooled them. So fast a quench leaves more disorder than a real glass has, and the composition may really crystallise or unmix. The DFT code calculated the cells in r²SCAN+rVV10 at Γ, without spin. A cell counts as relaxed if no force is over 0.15 eV/Å. A learned potential proposes how the ions follow a strain or a field, and directions in which it slides are pinned. That can leave one cell's modulus a fifth too high. The moduli are Voigt's averages, an upper bound. Neighbours are counted within 0.4 Å of the sum of their covalent radii but not across four-membered rings, and their means are over the atoms. The mean bond length averages each kind of bond's median. The formation energy is from the elements' crystals, in the same build and at the same cutoff but on their own k-meshes, with no correction. The electrons' responses are plain r²SCAN's. ε∞ and the Born charges are by perturbation theory, on a shifted 2×2×2 mesh. The spectrum is the DFT code's, of independent electrons on a 2×2×2 mesh, with the empty bands raised by HSE06's shift. Tauc's line is fitted where α is 100,000 to 400,000 per cm. The index is at 1550 nm, from that spectrum alone. The index leaves out the defects' absorption, below the Tauc gap or under 0.25 eV in r²SCAN. From that cut up to the foot of the range of Tauc's fit, or to 0.2 eV above the cut if that is higher, ε₂ is capped by a curve of Tauc's form, (1 − cut/E)², which is scaled to meet the spectrum there, so that ε₂ falls to zero with no step. That shape is a choice. The cut, and the share of ε₂ that the cap keeps, are the whole glass's. A nearly gapless cell's index can be a fifth from the others'. In plain r²SCAN this cell's gap is 0.95 eV at Γ, but 0.81 eV on the spectrum's mesh, so a gap at Γ overstates its band gap.", "check_against_measurements": "None of these values has been checked against measurements.", "atoms_in_the_cell": {"Sb": 18, "Se": 51, "Te": 31}, "density_g_per_cm3": 5.095, "youngs_modulus_gpa": null, "mean_coordination": 2.28, "mean_bond_length_angstrom": 2.611, "formation_energy_ev_per_atom": -0.014, "static_dielectric_constant": 19.829, "refractive_index": 3.4, "tauc_gap_ev": 1.063, "bulk_modulus_gpa": null, "shear_modulus_gpa": null, "electronic_dielectric_constant": 11.066, "hse06_gap_between_levels_at_gamma_ev": 1.325, "failures": [], "structure_relaxed_by_dft": {"cubic_cell_side_angstrom": 14.912, "positions_angstrom": {"Sb": [[1.717, 10.928, 6.712], [0.427, 10.149, 3.099], [13.555, 4.472, 6.29], [14.893, 12.776, 11.128], [7.992, 3.067, 2.023], [8.369, 12.5, 5.669], [0.691, 6.917, 5.237], [0.14, 9.696, 9.766], [2.699, 14.027, 5.149], [8.652, 4.454, 13.535], [4.521, 2.515, 4.192], [13.752, 0.715, 8.578], [6.239, 11.258, 12.279], [13.585, 3.641, 12.471], [12.294, 11.903, 8.021], [8.183, 12.763, 9.366], [6.518, 1.714, 11.545], [11.222, 14.089, 11.181]], "Se": [[7.223, 14.121, 7.377], [12.083, 12.485, 4.54], [9.472, 11.096, 7.584], [6.094, 12.364, 0.622], [2.668, 9.959, 4.504], [2.523, 13.488, 10.778], [1.66, 11.455, 1.226], [12.076, 11.61, 10.604], [3.613, 12.637, 7.111], [10.926, 1.101, 5.025], [11.718, 4.127, 0.124], [12.738, 10.544, 1.138], [11.587, 3.902, 9.721], [12.756, 6.928, 5.256], [0.051, 7.689, 11.437], [12.401, 7.104, 14.47], [4.999, 14.876, 4.347], [3.291, 9.816, 0.635], [13.97, 1.083, 14.751], [6.374, 4.201, 12.194], [6.861, 8.706, 14.714], [3.673, 7.012, 5.796], [8.393, 1.885, 14.581], [4.435, 5.396, 7.347], [2.901, 5.58, 2.134], [9.558, 9.188, 9.923], [2.223, 4.274, 10.703], [14.856, 13.185, 8.486], [9.675, 11.403, 1.574], [4.879, 1.9, 9.515], [6.266, 10.891, 5.582], [7.516, 13.545, 12.535], [8.406, 1.602, 9.685], [0.2, 6.111, 7.672], [8.201, 8.234, 3.428], [10.124, 8.65, 12.176], [2.859, 1.955, 10.714], [13.339, 9.398, 7.837], [6.088, 11.273, 9.676], [5.41, 2.857, 1.765], [1.149, 7.22, 1.972], [0.558, 4.399, 4.549], [8.017, 5.419, 0.968], [8.838, 11.479, 12.536], [0.007, 3.834, 10.119], [11.796, 6.33, 3.198], [11.129, 13.49, 14.176], [13.619, 0.135, 11.635], [6.718, 2.579, 5.596], [4.355, 0.112, 13.934], [11.307, 14.794, 8.504]], "Te": [[7.908, 7.406, 12.611], [2.585, 8.961, 8.552], [14.511, 2.284, 2.022], [10.26, 7.337, 8.327], [4.74, 6.763, 3.421], [14.646, 12.718, 4.221], [4.999, 7.082, 14.138], [8.002, 13.274, 2.05], [1.675, 9.115, 12.846], [2.237, 1.545, 1.766], [2.687, 2.055, 13.91], [8.357, 5.476, 9.113], [7.554, 4.926, 4.951], [10.034, 10.027, 3.705], [0.815, 4.934, 13.771], [1.829, 1.374, 6.536], [11.241, 14.428, 3.063], [3.194, 12.888, 13.147], [13.957, 5.385, 1.048], [11.959, 5.765, 11.516], [4.056, 8.17, 11.749], [11.366, 3.678, 3.841], [13.439, 9.365, 13.902], [7.172, 8.542, 5.743], [5.938, 6.809, 8.873], [13.954, 1.124, 5.752], [5.346, 10.351, 2.034], [13.406, 12.862, 0.186], [11.299, 1.416, 14.825], [10.289, 2.263, 11.281], [9.968, 4.4, 6.14]]}}, "notes_on_the_results": {"why_null": "Values of youngs_modulus_gpa, bulk_modulus_gpa and shear_modulus_gpa that aren't known to be sound are left out."}, "run_times": ["melt and quench on a learned NEP in LAMMPS, and an anneal on PET-MAD-S 1.6, of which only 4 hot melts are used here, 6 runs (100 atoms): 920 to 1,079 s each on 4 vCPUs (AMD EPYC).", "r²SCAN+rVV10 dynamics in the DFT code, for one of a quench's four stages, 16 runs (100 atoms): 186 to 464 s each on one H100.", "r²SCAN+rVV10 relaxation, 4 runs (100 atoms): 153 to 669 s each on 8 vCPUs (Intel Xeon).", "r²SCAN optical spectrum and HSE06 levels in the DFT code, 4 runs (100 atoms): 168 to 188 s each on 16 vCPUs (AMD EPYC).", "r²SCAN+rVV10 elastic constants in the DFT code, with the ions' moves proposed by the learned potential PET-MAD-S 1.6, 4 runs (100 atoms): 190 to 328 s each on 16 vCPUs (AMD EPYC, Intel Xeon).", "r²SCAN response to a field in the DFT code, 4 runs (100 atoms): 23 to 26 s each on one H100.", "r²SCAN+rVV10 force constants in the DFT code, along moves proposed by the learned potential PET-MAD-S 1.6, 4 runs (100 atoms): 141 to 552 s each on 16 vCPUs (AMD EPYC, Intel Xeon)."]}